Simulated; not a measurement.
{"formula": "Ag10In3", "space_group": "P6_3/m", "property": "relaxed structure and formation energy", "method": {"name": "r²SCAN", "program": "dft", "known_error": "On alloys and other crystals with few anions or none in our tests, it missed measured formation enthalpies by 0.05 eV per atom and volumes by 1.5% on average. Its competing phases and elements may have used any of our builds. Put on one zero, their energies agreed within 0.13 meV per atom in nine of ten, but about one magnetic run in fifty ended in another state."}, "notes": ["A learned potential took the relaxation's first steps, and DFT finished it. No distortion of lower symmetry was looked for, except any that an order of spins or orbitals brings, so the crystal may be unstable against one.", "The hull is built from a list of measured and predicted phases of these elements, in the same method. Most of those were relaxed by a learned potential and then loosely by DFT, which in a few left the potential's cell as it was.", "In our tests the cohesive energies of 22 transition metals missed by 0.4 eV per atom on average, and a compound carries its elements' errors in proportion.", "The states at the Fermi level are averaged over about 0.1 eV.", "A label such as Ag1 counts that element's sites, in the structure's order.", "The formation energy is relative to fcc Ag and tetragonal In.", "Our list of phases has no other structure of this formula, so none was compared."], "values": {"formation_energy_eV_per_atom": -0.051, "energy_above_hull_meV_per_atom": 0, "cohesive_energy_eV_per_atom": 2.81, "band_gap_eV": 0.0, "states_at_fermi_level_per_eV_per_atom": 0.29, "unenhanced_sommerfeld_coefficient_mJ_per_K2_per_mol_of_atoms": 0.69, "density_g_per_cm3": 9.97, "volume_Å3_per_atom": 18.24, "magnetic_order": "none", "dimensions_of_bonding": 3, "is_polar": false, "nearest_neighbours_Å": {"Ag–Ag": 2.92, "Ag–In": 2.94}, "neighbours": {"Ag1": "3 In at 2.94 Å and 9 Ag (6 at 2.94 and 3 at 2.97 Å) [anticuboctahedron]", "Ag2": "4 In (3 at 2.94 and 1 at 2.97 Å) and 8 Ag at 2.94 to 2.98 Å [anticuboctahedron]", "Ag3": "8 Ag at 2.92 to 3.00 Å and 4 In (1 at 2.97, 2 at 2.98 and 1 at 2.99 Å) [anticuboctahedron]", "Ag4": "9 Ag at 2.92 to 3.00 Å and 3 In (2 at 2.95 and 1 at 2.98 Å) [anticuboctahedron]", "In": "12 Ag at 2.94 to 2.99 Å [anticuboctahedron]"}, "lowest_mixture_of_other_formulas": [{"formula": "Ag3In", "space_group": "Pmmn", "share_of_atoms": 0.769, "formation_energy_eV_per_atom": -0.054, "structure_is_by_analogy": true}, {"formula": "Ag5In", "space_group": "C2/m", "share_of_atoms": 0.231, "formation_energy_eV_per_atom": -0.04, "structure_is_from": "Alexandria"}], "energy_above_that_mixture_meV_per_atom": 0}, "structure": {"cell": {"a": 10.668, "c": 4.811}, "sites": [["Ag", "2c", "1/3", "2/3", 0.25], ["Ag", "6h", 0.0238, 0.4356, 0.25], ["Ag", "6h", 0.1771, 0.05, 0.25], ["Ag", "6h", 0.4892, 0.2822, 0.25], ["In", "6h", 0.1035, 0.742, 0.25]], "relaxed_in": "r²SCAN", "before_relaxation": {"source": "a guess, made by putting other elements into another crystal's structure, and relaxing or resizing it with learned potentials", "space_group": "P6_3/m", "cell": {"a": 10.67, "c": 4.816}, "sites": [["Ag", "2c", "1/3", "2/3", 0.25], ["Ag", "6h", 0.0245, 0.4361, 0.25], ["Ag", "6h", 0.1771, 0.0508, 0.25], ["Ag", "6h", 0.4896, 0.2829, 0.25], ["In", "6h", 0.1036, 0.7428, 0.25]]}}, "notes_on_the_results": {"notes": ["The relaxed crystal is itself among the listed phases, one built by analogy with a form of Au₁₀In₃.", "No lower state came from starting with parallel spins."]}, "run_times": {"relaxation_and_ground_state": ["The learned potential PET-MAD, first guess at the structure, which DFT may not use (26 atoms): 12 s on 4 vCPUs (AMD EPYC).", "r²SCAN single point, 5 runs (26 atoms): from 13 s (128 k-points, spin-polarised, light settings) to 26 s (250 k-points) on 16 vCPUs (Intel Xeon), summing to 92 s.", "r²SCAN relaxation (26 atoms, 128 k-points, 4 steps): 26 s on 16 vCPUs (Intel Xeon).", "r²SCAN single point with band energies (26 atoms, 128 k-points, bands at 64 k-points): 53 s on 16 vCPUs (Intel Xeon).", "Together these used 46 vCPU-minutes."]}}